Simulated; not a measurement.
{"formula": "La6In5Al", "space_group": "Immm", "property": "relaxed structure and formation energy", "method": {"name": "r²SCAN", "program": "dft", "known_error": "On alloys and other crystals with few anions or none in our tests, it missed measured formation enthalpies by 0.05 eV per atom and volumes by 1.5% on average. Its competing phases and elements may have used any of our builds. Put on one zero, their energies agreed within 0.13 meV per atom in nine of ten, but about one magnetic run in fifty ended in another state."}, "notes": ["A learned potential took the relaxation's first steps, and DFT finished it. No distortion of lower symmetry was looked for, except any that an order of spins or orbitals brings, so the crystal may be unstable against one.", "The hull is built from a list of measured and predicted phases of these elements, in the same method. Most of those were relaxed by a learned potential and then loosely by DFT, which in a few left the potential's cell as it was.", "The states at the Fermi level are averaged over about 0.1 eV.", "A label such as La1 counts that element's sites, in the structure's order.", "The formation energy is relative to double hcp La, tetragonal In and fcc Al.", "Our list of phases has no other structure of this formula, so none was compared."], "values": {"formation_energy_eV_per_atom": -0.593, "energy_above_hull_meV_per_atom": 35, "cohesive_energy_eV_per_atom": 3.86, "band_gap_eV": 0.0, "states_at_fermi_level_per_eV_per_atom": 0.39, "unenhanced_sommerfeld_coefficient_mJ_per_K2_per_mol_of_atoms": 0.93, "density_g_per_cm3": 6.52, "volume_Å3_per_atom": 30.47, "magnetic_order": "none", "dimensions_of_bonding": 3, "is_polar": false, "nearest_neighbours_Å": {"La–Al": 3.35, "La–In": 3.38}, "neighbours": {"La1": "2 Al at 3.38 Å, 6 In (4 at 3.43 and 2 at 3.44 Å) and 6 La (1 at 3.82, 4 at 3.90 and 1 at 4.04 Å)", "La2": "1 Al at 3.35 Å, 7 In at 3.38 to 3.44 Å and 6 La at 3.87 to 4.01 Å", "In1": "8 La (4 at 3.38 and 4 at 3.44 Å)", "In2": "8 La (6 at 3.43 and 2 at 3.44 Å)", "In3": "8 La (4 at 3.39, 2 at 3.41 and 2 at 3.43 Å)", "Al": "8 La (4 at 3.35 and 4 at 3.38 Å) [cube]"}, "shortest_distances_of_other_pairs_Å": {"In–In": 3.9, "In–Al": 3.93}, "lowest_mixture_of_other_formulas": [{"formula": "LaIn", "space_group": "I4/mmm", "share_of_atoms": 0.833, "formation_energy_eV_per_atom": -0.66, "structure_is_from": "our own calculations"}, {"formula": "LaAl", "space_group": "Cmcm", "share_of_atoms": 0.167, "formation_energy_eV_per_atom": -0.466, "structure_is_from": "the Materials Project"}], "energy_above_that_mixture_meV_per_atom": 35}, "structure": {"cell": {"a": 5.572, "b": 7.856, "c": 16.704}, "sites": [["La", "4g", 0, 0.257, 0], ["La", "8l", 0, 0.2463, 0.3363], ["In", "2b", 0, 0.5, 0.5], ["In", "4i", 0, 0, 0.1662], ["In", "4j", 0.5, 0, 0.3295], ["Al", "2c", 0.5, 0.5, 0]], "relaxed_in": "r²SCAN", "before_relaxation": {"source": "a calculated one from the Alexandria database", "space_group": "Immm", "cell": {"a": 5.561, "b": 7.847, "c": 16.709}, "sites": [["La", "4g", 0, 0.258, 0], ["La", "8l", 0, 0.2458, 0.3365], ["In", "2b", 0, 0.5, 0.5], ["In", "4i", 0, 0, 0.1661], ["In", "4j", 0.5, 0, 0.3292], ["Al", "2c", 0.5, 0.5, 0]]}}, "notes_on_the_results": {"notes": ["The relaxed crystal is itself among the listed phases, one from Alexandria.", "No lower state came from starting with parallel spins."]}, "run_times": {"relaxation_and_ground_state": ["The learned potential PET-MAD, first guess at the structure, which DFT may not use (12 atoms): 11 s on 4 vCPUs (Intel Xeon).", "r²SCAN single point, 2 runs (12 atoms): 16 s (120 k-points, light settings) and 25 s (24 k-points, spin-polarised) on 4 vCPUs (AMD EPYC).", "r²SCAN single point, 3 runs (12 atoms): from 10 s (120 k-points, spin-polarised, light settings) to 13 s (243 k-points) on 16 vCPUs (AMD EPYC), summing to 34 s.", "r²SCAN relaxation, 2 runs (12 atoms, 120 k-points): 10 s (2 steps) and 18 s (6 steps) on 16 vCPUs (AMD EPYC).", "r²SCAN single point with band energies (12 atoms, 135 k-points, bands at 120 k-points): 21 s on 16 vCPUs (AMD EPYC).", "Together these used 26 vCPU-minutes."]}}